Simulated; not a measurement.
{"material": "amorphous Sc₀.₉B₀.₁O₁.₅ on GaSb", "family": "amorphous insulators on silicon, germanium and other cubic channels", "design": {"channel": "GaSb", "host": "Sc", "guest": "B", "share": 0.1, "nitrogen": 0}, "what": "one cell of amorphous Sc₀.₉B₀.₁O₁.₅", "formula": "Sc38B4O63", "method": "Quenched from the melt with the learned potential PET-MAD, which also gave the vibrations, and relaxed with its cell in r²SCAN (our DFT code). The gap with vibrations is from one snapshot, so its difference from the gap at rest is noisy. A gap is at Γ. It passes over one filled level for every 20 anions, and up to as many empty ones that are spread over fewer than ten atoms. Our DFT code is version 0.2.0, and VASP is version 6.6.1, in our patched build r10. PET-MAD gives forces in two ways, as the gradient of its energy and by a quicker direct prediction, which needn't agree with it. This cell was quenched with the gradient, and the glasses in the method's own check against measurements with the direct forces. The optical permittivity is from r²SCAN in VASP.", "check_against_measurements": {"summary": "This method failed its check, against internal photoemission from one group on 12 channels and photoemission from seven groups on silicon. Between channels, a change in the insulator's conduction edge over the channel's valence edge was 0.68 eV off (root mean square), where 0.5 was allowed and predicting no change gives 0.70. A change of insulator was 0.69 eV off for electrons, against 0.64, and 0.87 for holes, against 0.92. Without silica, both were about twice as far off as predicting no change. Against internal photoemission, the conduction edges of insulators other than silica lay 0.5 eV too low on silicon, on average, and 0.5 eV too high on germanium. Barriers for holes were 0.7 eV too high on average, and Al₂O₃'s and HfO₂'s on silicon 0.9 to 2.3 eV too high. Nine of the alloy channels weren't compared, SiGe among them. The channel's gap, which the barrier for electrons subtracts, is unchecked, as are the density, the permittivity and the bonds.", "properties": {}}, "caveats": ["By our own rule, a cell is partly crystallised if its cations' strongest Bragg peak is over half a perfect crystal's. Glassy ones have 0.15 to 0.4 of it, and some lie between.", "The hybrid's gaps of these glasses can miss those of real films by about 2 eV either way. Silica's is 9.9 eV against a measured 8.9 (Afanas'ev and Stesmans, 2000)."], "quench_ps": 14.7, "partly_crystallised": false, "density_g_cm3": 3.643, "optical_permittivity_zz": 4.102, "gap_ev": {"r2scan": 4.432, "hse06": 5.655, "dielectric_dependent_pbe0": 6.355, "dielectric_dependent_pbe0_with_vibrations": 6.011}, "cations": {"B": {"anions_around": 3.5, "median_bond_angstrom": 1.435}, "Sc": {"anions_around": 6.053, "median_bond_angstrom": 2.12}}, "largest_force_left_ev_angstrom": 0.025, "structure_from_learned_potential": {"lattice_angstrom": [[10.812, 0.0, 0.0], [0.0, 10.812, 0.0], [0.0, 0.0, 10.812]], "sites_fractional": [["O", 0.2142, 0.1161, 0.9174], ["Sc", 0.3601, 0.4832, 0.6744], ["Sc", 0.3111, 0.9678, 0.0025], ["Sc", 0.7856, 0.7866, 0.9106], ["Sc", 0.0408, 0.084, 0.5782], ["O", 0.5428, 0.1276, 0.8337], ["O", 0.3758, 0.9456, 0.8263], ["Sc", 0.8003, 0.0103, 0.3602], ["O", 0.0994, 0.6852, 0.2042], ["O", 0.7139, 0.1321, 0.6979], ["Sc", 0.9059, 0.481, 0.0393], ["O", 0.5468, 0.4998, 0.729], ["O", 0.7604, 0.3716, 0.7286], ["Sc", 0.5133, 0.9582, 0.7001], ["O", 0.977, 0.1549, 0.9728], ["O", 0.4023, 0.1204, 0.3437], ["O", 0.7598, 0.3831, 0.0988], ["O", 0.892, 0.6194, 0.2496], ["O", 0.9003, 0.9233, 0.2258], ["Sc", 0.0603, 0.7753, 0.0249], ["O", 0.9002, 0.1717, 0.2339], ["O", 0.7681, 0.3958, 0.3961], ["Sc", 0.2255, 0.5091, 0.1256], ["O", 0.874, 0.79, 0.7192], ["O", 0.6596, 0.8942, 0.3293], ["O", 0.2352, 0.3889, 0.2736], ["O", 0.292, 0.3581, 0.0441], ["Sc", 0.0441, 0.5605, 0.7881], ["O", 0.1541, 0.9288, 0.6178], ["O", 0.6754, 0.0877, 0.1594], ["O", 0.3921, 0.3189, 0.757], ["Sc", 0.8833, 0.2414, 0.8034], ["Sc", 0.1107, 0.3487, 0.5891], ["Sc", 0.5347, 0.5547, 0.902], ["O", 0.3795, 0.612, 0.014], ["O", 0.0884, 0.1523, 0.4093], ["O", 0.7458, 0.142, 0.9208], ["O", 0.1733, 0.6111, 0.9511], ["Sc", 0.5056, 0.6787, 0.1561], ["O", 0.1701, 0.1854, 0.6672], ["Sc", 0.3586, 0.2593, 0.197], ["Sc", 0.5073, 0.9891, 0.2414], ["O", 0.4658, 0.3822, 0.3489], ["O", 0.7166, 0.6089, 0.5255], ["O", 0.6377, 0.8824, 0.5827], ["O", 0.9394, 0.2533, 0.6108], ["Sc", 0.014, 0.7877, 0.5848], ["B", 0.6751, 0.0846, 0.8219], ["O", 0.4445, 0.5884, 0.5092], ["Sc", 0.5421, 0.7687, 0.4714], ["Sc", 0.3297, 0.4977, 0.3892], ["Sc", 0.053, 0.0125, 0.8767], ["O", 0.1644, 0.8585, 0.8956], ["O", 0.1272, 0.6963, 0.6871], ["Sc", 0.0812, 0.0265, 0.2607], ["Sc", 0.5802, 0.3131, 0.7554], ["O", 0.6807, 0.6508, 0.8509], ["Sc", 0.8493, 0.0589, 0.0776], ["O", 0.4251, 0.0991, 0.0922], ["O", 0.1748, 0.455, 0.722], ["Sc", 0.3203, 0.153, 0.7641], ["Sc", 0.0648, 0.2996, 0.2909], ["O", 0.3978, 0.8396, 0.6017], ["O", 0.9423, 0.0536, 0.7424], ["O", 0.1657, 0.1767, 0.1724], ["Sc", 0.7601, 0.2672, 0.5504], ["Sc", 0.3126, 0.9675, 0.4849], ["O", 0.9261, 0.9073, 0.9778], ["O", 0.4162, 0.865, 0.3641], ["B", 0.6262, 0.4041, 0.0725], ["O", 0.605, 0.6566, 0.3126], ["O", 0.9279, 0.5439, 0.639], ["Sc", 0.129, 0.2658, 0.0086], ["Sc", 0.7321, 0.2639, 0.255], ["Sc", 0.7433, 0.5609, 0.7001], ["B", 0.004, 0.6695, 0.2881], ["Sc", 0.6007, 0.4932, 0.4336], ["Sc", 0.7579, 0.7632, 0.2363], ["O", 0.5802, 0.3288, 0.5597], ["O", 0.2954, 0.373, 0.5278], ["O", 0.5904, 0.5297, 0.0861], ["Sc", 0.2614, 0.8148, 0.7329], ["Sc", 0.2656, 0.8045, 0.2495], ["O", 0.0377, 0.4227, 0.4281], ["O", 0.9284, 0.6512, 0.9552], ["Sc", 0.4339, 0.2455, 0.4844], ["O", 0.6807, 0.9485, 0.8242], ["O", 0.0505, 0.4117, 0.1255], ["O", 0.0104, 0.6924, 0.4141], ["O", 0.7059, 0.1575, 0.4113], ["B", 0.2962, 0.6245, 0.9198], ["O", 0.6819, 0.7752, 0.0786], ["O", 0.4129, 0.0913, 0.6022], ["O", 0.4146, 0.8532, 0.1279], ["O", 0.1675, 0.913, 0.1251], ["Sc", 0.5777, 0.1775, 0.0193], ["O", 0.5922, 0.367, 0.942], ["O", 0.3487, 0.6402, 0.8055], ["Sc", 0.7942, 0.9445, 0.6626], ["Sc", 0.8938, 0.534, 0.455], ["O", 0.5627, 0.3104, 0.1519], ["O", 0.3359, 0.6254, 0.2477], ["O", 0.1758, 0.9124, 0.3689], ["O", 0.9742, 0.3934, 0.8865], ["O", 0.9061, 0.9548, 0.5071]]}, "structure_after_r2scan": {"lattice_angstrom": [[10.707, -0.082, 0.129], [-0.082, 10.663, 0.314], [0.129, 0.314, 11.03]], "sites_fractional": [["O", 0.218, 0.1202, 0.9216], ["Sc", 0.3691, 0.4836, 0.6625], ["Sc", 0.3113, 0.9644, 0.0017], ["Sc", 0.7773, 0.7847, 0.9219], ["Sc", 0.0423, 0.0759, 0.5818], ["O", 0.5416, 0.1306, 0.8355], ["O", 0.372, 0.948, 0.8226], ["Sc", 0.7943, 0.0145, 0.3699], ["O", 0.1019, 0.6808, 0.2032], ["O", 0.7161, 0.1353, 0.7007], ["Sc", 0.9067, 0.4731, 0.0324], ["O", 0.5532, 0.5113, 0.7242], ["O", 0.7699, 0.382, 0.7245], ["Sc", 0.5126, 0.9583, 0.6961], ["O", 0.9766, 0.1558, 0.9771], ["O", 0.4068, 0.1156, 0.3402], ["O", 0.7512, 0.3876, 0.1003], ["O", 0.8918, 0.6281, 0.2673], ["O", 0.8971, 0.9298, 0.2359], ["Sc", 0.0558, 0.7707, 0.027], ["O", 0.8893, 0.1783, 0.2458], ["O", 0.7741, 0.3989, 0.398], ["Sc", 0.2264, 0.5104, 0.1269], ["O", 0.8555, 0.7772, 0.7238], ["O", 0.6579, 0.8932, 0.3363], ["O", 0.2433, 0.3807, 0.272], ["O", 0.2933, 0.3634, 0.0418], ["Sc", 0.0534, 0.546, 0.7779], ["O", 0.1594, 0.9271, 0.6073], ["O", 0.6724, 0.09, 0.1618], ["O", 0.3945, 0.3245, 0.7637], ["Sc", 0.884, 0.2417, 0.7963], ["Sc", 0.1274, 0.3348, 0.5726], ["Sc", 0.5205, 0.5532, 0.8974], ["O", 0.3689, 0.6307, 0.0081], ["O", 0.0928, 0.1509, 0.4136], ["O", 0.7451, 0.1359, 0.9188], ["O", 0.1635, 0.5999, 0.9463], ["Sc", 0.5077, 0.6791, 0.1506], ["O", 0.1655, 0.1765, 0.6782], ["Sc", 0.3538, 0.2499, 0.1896], ["Sc", 0.5063, 0.9859, 0.2396], ["O", 0.4926, 0.3852, 0.3473], ["O", 0.72, 0.6234, 0.5214], ["O", 0.6404, 0.8897, 0.5815], ["O", 0.9419, 0.2539, 0.6081], ["Sc", 0.0008, 0.77, 0.5883], ["B", 0.6709, 0.083, 0.824], ["O", 0.4446, 0.586, 0.5035], ["Sc", 0.5452, 0.7717, 0.4741], ["Sc", 0.3441, 0.4856, 0.3814], ["Sc", 0.0529, 0.0171, 0.8826], ["O", 0.1615, 0.8605, 0.8984], ["O", 0.1173, 0.7068, 0.7043], ["Sc", 0.08, 0.0205, 0.2622], ["Sc", 0.5861, 0.3222, 0.7563], ["O", 0.6713, 0.6534, 0.858], ["Sc", 0.8471, 0.0588, 0.0837], ["O", 0.421, 0.0962, 0.0901], ["O", 0.177, 0.4569, 0.6898], ["Sc", 0.3243, 0.1537, 0.7628], ["Sc", 0.0613, 0.298, 0.2915], ["O", 0.4011, 0.8375, 0.6037], ["O", 0.9413, 0.0459, 0.7473], ["O", 0.1617, 0.1759, 0.173], ["Sc", 0.7617, 0.2672, 0.5503], ["Sc", 0.3136, 0.967, 0.4796], ["O", 0.9222, 0.9063, 0.9874], ["O", 0.4152, 0.8588, 0.366], ["B", 0.6176, 0.4039, 0.0686], ["O", 0.6047, 0.6559, 0.3068], ["O", 0.9343, 0.5697, 0.6309], ["Sc", 0.1314, 0.2675, 0.0081], ["Sc", 0.7185, 0.2701, 0.2585], ["Sc", 0.7458, 0.5855, 0.7], ["B", 0.0098, 0.6725, 0.2931], ["Sc", 0.6107, 0.5007, 0.4362], ["Sc", 0.7565, 0.7662, 0.243], ["O", 0.5861, 0.3355, 0.5667], ["O", 0.3149, 0.3543, 0.5219], ["O", 0.5738, 0.5267, 0.0786], ["Sc", 0.2581, 0.8202, 0.7327], ["Sc", 0.2659, 0.8003, 0.2511], ["O", 0.0463, 0.423, 0.4232], ["O", 0.9165, 0.6521, 0.9709], ["Sc", 0.4628, 0.2356, 0.4736], ["O", 0.6729, 0.9455, 0.8258], ["O", 0.0504, 0.4101, 0.1253], ["O", 0.0255, 0.6945, 0.4137], ["O", 0.6864, 0.1598, 0.4188], ["B", 0.2874, 0.6224, 0.9152], ["O", 0.6793, 0.783, 0.0867], ["O", 0.4137, 0.0921, 0.5996], ["O", 0.4148, 0.8538, 0.1313], ["O", 0.1647, 0.9122, 0.125], ["Sc", 0.5775, 0.1776, 0.0159], ["O", 0.5953, 0.3685, 0.9399], ["O", 0.3418, 0.6291, 0.8009], ["Sc", 0.7922, 0.9432, 0.6703], ["Sc", 0.9022, 0.5336, 0.4546], ["O", 0.5514, 0.3041, 0.1457], ["O", 0.3382, 0.6207, 0.2443], ["O", 0.1806, 0.9118, 0.3647], ["O", 0.978, 0.3903, 0.8847], ["O", 0.9034, 0.9544, 0.5135]]}, "run_times": ["r²SCAN and HSE06 on the channel's crystal in our DFT code (8 atoms): 64 s on 16 vCPUs (AMD EPYC).", "melt and quench of the insulator on the channel with PET-MAD, 10 runs (265 atoms): 1,085 to 3,326 s each on 16 vCPUs (AMD EPYC, Intel Xeon).", "r²SCAN relaxation of the stack in our DFT code, 10 runs (265 atoms): 311 to 919 s each on 16 vCPUs (AMD EPYC, Intel Xeon).", "melt, quench and vibrations of the glass with PET-MAD, on its energy's gradient, 6 runs (105 atoms): 2,030 to 2,257 s each on 4 vCPUs (Intel Xeon).", "r²SCAN relaxation of the glass in our DFT code, 6 runs (105 atoms): 123 to 347 s each on 16 vCPUs (AMD EPYC).", "levels of the glass in our DFT code, once with HSE06 and twice with dielectric-dependent PBE0, 6 runs (105 atoms): 211 to 444 s each on 16 vCPUs (AMD EPYC, Intel Xeon)."]}